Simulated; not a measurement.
{"formula": "Ti6Pd5Zn", "space_group": "Cmmm", "property": "electric field gradients and quadrupole couplings", "method": {"name": "r²SCAN", "program": "our DFT code", "known_error": "In our tests on 74 crystals, none a known magnet or with a U, 83 quadrupole couplings lay typically 10% from the measured ones, but small ones can be far off, and in four salts with nearly degenerate d orbitals Fe's Mössbauer splittings were mostly 1.6 to 3 times too large."}, "notes": ["The gradients are for atoms at rest. Vzz is the tensor's principal value of largest size. A coupling is the size of eQVzz/h, for the isotope's tabulated quadrupole moment Q (Stone, IAEA, INDC(NDS)-0833, 2021). A site's number counts its element's sites in the structure's order.", "The gradients are those of the magnetic state, whose order, uneven filling of the orbitals or slight distortion can give a site a gradient or an asymmetry that the structure's symmetry forbids. Where it makes a site's atoms differ, the largest is given. An NQR line leaves out the hyperfine field of that order, which would split it.", "The remaining notes are on the crystal's structure and ground state.", "r²SCAN can give a metal moments that are too large, or that the real one lacks, and can choose the wrong order."], "caution": "Some of these results are doubtful; see the notes after them.", "structure": {"cell": {"a": 3.983, "b": 11.973, "c": 7.764}, "sites": [["Ti", "4k", 0, 0, 0.2485], ["Ti", "8n", 0, 0.3331, 0.2494], ["Pd", "2b", 0.5, 0, 0], ["Pd", "4i", 0, 0.1669, 0], ["Pd", "4j", 0, 0.164, 0.5], ["Zn", "2c", 0.5, 0, 0.5]], "relaxed_in": "r²SCAN", "starting_structure": "a calculated one from the Alexandria database"}, "values": {"sites": {"Ti1": {"Vzz_1e21_V_per_m2": 0.6, "asymmetry": 0.64, "isotope": "49Ti", "quadrupole_coupling_size_MHz": 3.6, "highest_NQR_line_MHz": 0.738}, "Ti2": {"Vzz_1e21_V_per_m2": 0.76, "asymmetry": 0.26, "isotope": "49Ti", "quadrupole_coupling_size_MHz": 4.52, "highest_NQR_line_MHz": 0.961}, "Pd1": {"Vzz_1e21_V_per_m2": -1.31, "asymmetry": 0.15, "isotope": "105Pd", "quadrupole_coupling_size_MHz": 20.8, "highest_NQR_line_MHz": 6.22}, "Pd2": {"Vzz_1e21_V_per_m2": 1.0, "asymmetry": 0.07, "isotope": "105Pd", "quadrupole_coupling_size_MHz": 16.0, "highest_NQR_line_MHz": 4.78}, "Pd3": {"Vzz_1e21_V_per_m2": -3.45, "asymmetry": 0.26, "isotope": "105Pd", "quadrupole_coupling_size_MHz": 55.0, "highest_NQR_line_MHz": 16.3}, "Zn": {"Vzz_1e21_V_per_m2": -3.56, "asymmetry": 0.11, "Vzz_axis": "along c", "isotope": "67Zn", "quadrupole_coupling_size_MHz": 10.5, "highest_NQR_line_MHz": 3.14}}}, "ground_state": {"method": "r²SCAN", "program": "our DFT code", "energy_above_hull_meV_per_atom": 47, "magnetic_order": "antiferromagnetic"}, "notes_on_the_results": {"notes": ["The gradient at Pd1, Pd2 and Pd3 is what is left of large parts that cancel. In our repeats of gradients over 0.3 × 10²¹ V/m² that passed our other checks, our DFT code's and VASP's sizes differed by over a quarter at 3 of 36 sites of Pd and 12 of 55 of Pt.", "At Ti1, Ti2, Pd1, Pd2 and Pd3, a coarser mesh of k-points may change the gradient by up to a quarter, or by 0.04 × 10²¹ V/m² where it is small."]}, "run_times": {"this_property": ["Our DFT code, r²SCAN single point with electric field gradients, 2 runs (12 atoms, spin-polarised): 1.7 min (540 k-points) and 3.1 min (1,120 k-points) on 16 vCPUs (Intel Xeon)."]}}